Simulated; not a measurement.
{"formula": "Y3Ni2Sn4", "space_group": "C2/m", "property": "Bader charges", "method": {"name": "r²SCAN, with Bader's analysis of the density", "program": "our DFT code", "known_error": "In our tests on over 100 crystals, our DFT code's and VASP's mean charges of an element differed by 0.01 e in the median, and by about 0.3 e at most, in perchlorates, where our DFT code's match a calculation with all the electrons."}, "notes": ["A Bader charge is not an oxidation state: in a salt it's usually smaller, and in an alloy it also counts how the atoms share the space.", "Our own script averages the atoms' charges, and gives any maximum of the density on a bond between two like atoms of a non-metal or metalloid to those atoms.", "Electrons between the atoms, as in an electride, count as an atom's unless the density has a maximum there.", "The values leave out spin–orbit coupling."], "caution": "The crystal's structure or ground state is in some doubt; see the notes after the results.", "structure": {"cell": {"a": 11.27, "b": 4.497, "c": 8.558, "beta": 103.92}, "sites": [["Y", "2a", 0, 0, 0], ["Y", "4i", 0.3508, 0, 0.3408], ["Ni", "4i", 0.4063, 0, 0.7206], ["Sn", "4i", 0.0739, 0, 0.3838], ["Sn", "4i", 0.2798, 0, 0.9156]], "relaxed_in": "r²SCAN", "starting_structure": "a guess, made by putting other elements into a known structure and scaling its cell"}, "values": {"mean_charges_e": {"Y": 1.67, "Ni": -0.81, "Sn": -0.85}, "mean_basin_volumes_Å3": {"Y": 17.1, "Ni": 19.6, "Sn": 30.0}}, "ground_state": {"method": "r²SCAN", "program": "our DFT code", "energy_above_hull_meV_per_atom": 89, "magnetic_order": "none"}, "notes_on_the_results": {"notes": ["The remaining notes are on the crystal's structure and ground state.", "Started from a learned potential's guess instead, DFT relaxes the crystal into another form, with space group C2/m and 22.60 Å³ per atom, which is 80 meV per atom lower.", "Another structure of this formula, one from Alexandria in space group C2/m too but with its atoms arranged differently, lies 80 meV per atom below the crystal."]}, "run_times": {"this_property": ["Our DFT code, r²SCAN single point with Bader charges (9 atoms, 480 k-points): 8 s on 16 vCPUs (AMD EPYC)."]}}